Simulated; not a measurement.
{"what": "The least recoil energy that knocks H off a surface, as in sputtering and in the ion step of plasma atomic layer etching", "surface": "bare Cu(111), then modified (added H: 9 in the cell, or 13.7 per nm²)", "kick": "It's given to the H atom, along the outward normal.", "series": "Other records change the material, its ending, the modifier, its coverage, the kicked atoms or the angle.", "method": "Born–Oppenheimer molecular dynamics in plane-wave PAW DFT, with r²SCAN in VASP, a cutoff of 400 eV and no dipole correction. It has a shifted 2×2 mesh, Gaussian smearing of 0.2 eV, whose free energy it follows, and the PAW files Cu and H.", "search": "The kicked atoms are given one common velocity, and the rest start still, at 0 K. Velocity Verlet moves them on VASP's forces, with no thermostat and a time step that keeps each move under about 0.1 Å. As bonds stretch, the electrons are solved again from spin-polarised starts, and a lower state is taken. A trial near the threshold then goes back to about where that state became the lower. The energy that it still gains is added to the outward motion of the kicked atoms and their ligands. A trial ends once the leading atom has turned back, or has come clear, with whatever it carries, by 2.5 Å more than the covalent radii's sum and at least 4 Å, or by 0.8 Å less once it's over the whole slab and pulled by under 0.2 eV/Å. One that does neither in 1.6 ps or 700 steps, or that nears the slab's next image, counts as not leaving. One that is clear counts as leaving if it has energy to spare. That is its kinetic energy along the normal, less the binding that remains and the numerical drift of the total energy, of which a hot molecule, or one with atoms that weren't kicked, is charged only its rise's share. The binding comes from the slab and the fragment calculated apart, each neutral and as it stands. Kicks are tried until one that takes it off and one that doesn't lie within 6%. That assumes that a stronger kick never does less, which can fail where the atom runs into others or can take them with it. Where that seemed likely, a weaker kick was tried too.", "limits": "This is one site and one direction, and counts only the first flight. What leaves is taken to be neutral, and the electrons stay in their lowest state that was found. Their total spin is free to change, which a real flight may be too quick for, and would then cost more. There are no vibrations, which would spread the threshold, and no spin–orbit coupling, which would lower it for a heavy open-shell atom. It isn't the ion energy at which sputtering begins, since an ion passes on only part of its energy, and that has to be turned outwards.", "check_against_measurements": "Three thresholds in r²SCAN were checked against electron-beam damage. A threshold's largest part is the energy to free an atom, which was checked by 24 elements' cohesive energies, without zero-point or spin–orbit terms. In r²SCAN those are a mean of 0.36 eV (6%) off, and the differences between elements 0.51 eV (25%), of which 94% have the right sign. The three thresholds meet the marks that were set beforehand, but those differences miss theirs, of 20%, so a comparison between elemental solids is rough. Its bonds to other elements weren't checked.", "slab": "Cu₆₀H₉, over 66 Å². The slab was cut from the bulk crystal, with 5 atomic layers. The lowest 2 are held at the bulk's places. The modified layer is the lowest, in r²SCAN+rVV10 in our DFT code, of those that learned potentials proposed after 13,490 trial structures. A plasma leaves a layer that is less ordered, and often thicker. Its lattice is r²SCAN+rVV10's, from our DFT code. Its free atoms were relaxed in r²SCAN in VASP, to a largest force of 0.03 eV/Å.", "threshold_in_r²SCAN": {"eV": 2.69, "between_eV": [2.616, 2.76], "found": "where the spare energy vanishes, by interpolation", "the_H_leaves_just_above_it_as": "H", "ratio_to_the_frozen_removal_energy": 1.01}, "the_kicked_atoms": {"about": "In r²SCAN, before the kick. Bonds are judged by distance, up to 1.25 times the covalent radii's sum, but none is counted between a compound's cations, and only one for an H on a non-metal. Bader's charges scatter by about 0.1 e between like atoms.", "kicked_mass_Da": 1.0, "depth_of_the_H_under_the_highest_atom_Å": 0.0, "bonds_to_the_rest_Å": {"H–Cu": [1.69, 1.7, 1.74]}, "Bader_charges_e": {"the_kicked_H": -0.25, "mean_of_the_atoms_that_hold_it": {"Cu": 0.2}}}, "frozen_removal_energy": {"about": "The energy to take the kicked atoms far away with every atom frozen, theirs and the slab's, as single points on the r²SCAN structure. The slab and the free atoms are each neutral, and each the lowest that a few starting spins led to. The other methods start from r²SCAN's electronic states, and only rVV10 has long-range dispersion. Nothing relaxes, so it's more than a desorption energy.", "eV": {"r²SCAN": 2.68, "r²SCAN+rVV10": 2.72, "PBEsol": 2.77, "RPBE": 2.34}, "the_methods": "agree that it costs energy", "spread_eV": 0.43, "spread_%_of_r²SCAN's": 16.0, "moments_in_r²SCAN_μB": {"free H": 1, "the slab that is left": 0.0}}, "trials_in_r²SCAN": [{"kick_eV": 2.616, "outcome": "H comes clear, but would fall back", "after_fs": 27, "steps_calculated": 27, "highest_rise_Å": 2.24, "kinetic_energy_along_the_normal_eV": 0.02, "binding_that_remains_eV": 0.1, "spare_eV": -0.08, "gained_by_changes_of_spin_state_eV": 0.02, "drift_of_the_total_energy_%_of_the_kick": -0.1}, {"kick_eV": 2.76, "outcome": "H leaves", "after_fs": 20, "steps_calculated": 26, "highest_rise_Å": 2.27, "kinetic_energy_along_the_normal_eV": 0.16, "binding_that_remains_eV": 0.09, "spare_eV": 0.07, "gained_by_changes_of_spin_state_eV": 0.02, "drift_of_the_total_energy_%_of_the_kick": -0.1}, {"kick_eV": 4.046, "outcome": "H leaves", "after_fs": 11, "steps_calculated": 25, "highest_rise_Å": 2.23, "kinetic_energy_along_the_normal_eV": 1.46, "binding_that_remains_eV": 0.1, "spare_eV": 1.36, "gained_by_changes_of_spin_state_eV": 0.03, "drift_of_the_total_energy_%_of_the_kick": 0.0}], "the_slowest_flight_that_left": {"about": "In r²SCAN, after the kick of 2.76 eV. The rise, the kinetic energy and the pull are along the normal, for the centre of mass of the kicked atoms with any ligands that hung on them, less any that have broken away. Their moment is that within the PAW spheres, which hold only part of it.", "columns": ["fs", "rise_Å", "kinetic_energy_eV", "the_cell's_potential_energy_eV", "pull_back_eV_per_Å", "moment_μB"], "rows": [[2.42, 0.54, 2.2, 0.56, 1.8, 0.0], [5.38, 1.06, 1.16, 1.6, 1.98, 0.0], [9.9, 1.58, 0.43, 2.32, 0.74, 0.3], [15.62, 2.01, 0.22, 2.53, 0.31, 0.35]], "hardest_pull_eV_per_Å": 2.05, "at_a_rise_of_Å": 0.89, "as_H_comes_clear": {"angle_from_the_normal_deg": 3, "kinetic_energy_of_its_sideways_motion_eV": 0.0, "kinetic_energy_of_the_slab_eV": 0.01, "largest_move_of_an_atom_of_the_slab_Å": 0.03}}, "least_energy_of_a_particle_that_could_give_the_kick": {"about": "By the kinematics of one elastic head-on collision, from the r²SCAN threshold. They hold only for one direct hit from behind the atom, as by an electron that has crossed a thin foil, and aren't thresholds for a plasma's ions.", "an_ion_eV": {"He": 4.19, "Ne": 14.9, "Ar": 28.0, "Kr": 57.3, "Xe": 89.0}, "an_electron_keV": 1.24}, "tests_of_the_method": {"The frozen removal energy in r²SCAN on a shifted 4×4 mesh": {"eV": 2.71, "difference_eV": 0.03, "difference_%": 1.3}, "The frozen removal energy in r²SCAN with harder or semicore PAW files at 600 eV": {"eV": 2.69, "difference_eV": 0.01, "difference_%": 0.5}}, "structure": {"about": "In Å, with atoms counted from 0.", "cell": [[8.721, 0.0, 0.0], [-4.36, 7.553, 0.0], [0.0, 0.0, 23.2]], "symbols": ["Cu", "Cu", "Cu", "Cu", "Cu", "Cu", "Cu", "Cu", "Cu", "Cu", "Cu", "Cu", "Cu", "Cu", "Cu", "Cu", "Cu", "Cu", "Cu", "Cu", "Cu", "Cu", "Cu", "Cu", "Cu", "Cu", "Cu", "Cu", "Cu", "Cu", "Cu", "Cu", "Cu", "Cu", "Cu", "Cu", "Cu", "Cu", "Cu", "Cu", "Cu", "Cu", "Cu", "Cu", "Cu", "Cu", "Cu", "Cu", "Cu", "Cu", "Cu", "Cu", "Cu", "Cu", "Cu", "Cu", "Cu", "Cu", "Cu", "Cu", "H", "H", "H", "H", "H", "H", "H", "H", "H"], "positions": [[-1.454, 2.518, 2.0], [-1.454, 5.035, 2.0], [-3.634, 6.294, 2.0], [0.727, 1.259, 2.0], [0.727, 3.776, 2.0], [2.907, 0.0, 2.0], [2.907, 2.518, 2.0], [2.907, 5.035, 2.0], [0.727, 6.294, 2.0], [5.087, 1.259, 2.0], [5.087, 3.776, 2.0], [7.267, 0.0, 2.0], [-0.727, 1.259, 4.056], [-0.727, 3.776, 4.056], [-2.907, 5.035, 4.056], [1.454, 0.0, 4.056], [1.454, 2.518, 4.056], [-0.727, 6.294, 4.056], [3.634, 1.259, 4.056], [3.634, 3.776, 4.056], [1.454, 5.035, 4.056], [5.814, 0.0, 4.056], [5.814, 2.518, 4.056], [3.634, 6.294, 4.056], [-0.004, 0.001, 6.108], [-0.007, 2.509, 6.109], [-2.181, 3.776, 6.118], [-2.178, 6.29, 6.11], [2.178, 1.253, 6.116], [-0.005, 5.035, 6.111], [4.356, -0.007, 6.109], [4.355, 2.517, 6.11], [2.183, 3.773, 6.108], [2.176, 6.289, 6.115], [6.542, 1.254, 6.11], [4.356, 5.025, 6.109], [-3.629, 6.29, 8.136], [0.724, 1.262, 8.198], [-1.461, 2.509, 8.197], [-1.453, 5.037, 8.202], [2.906, -0.01, 8.205], [0.72, 3.779, 8.137], [0.718, 6.289, 8.205], [5.078, 1.244, 8.139], [2.899, 2.518, 8.198], [2.91, 5.035, 8.198], [7.271, -0.006, 8.198], [5.083, 3.766, 8.197], [-2.89, 4.996, 10.256], [1.469, 0.03, 10.252], [-0.73, 1.258, 10.428], [-0.777, 3.773, 10.256], [-0.729, 6.291, 10.443], [1.408, 2.59, 10.263], [1.47, 5.065, 10.252], [5.836, -0.042, 10.254], [3.581, 1.258, 10.254], [3.633, 3.774, 10.429], [3.717, 6.292, 10.263], [5.768, 2.441, 10.26], [-0.018, 2.587, 11.202], [6.482, 1.207, 11.195], [0.063, -0.025, 11.198], [-4.296, 5.055, 11.203], [0.825, 6.286, 11.23], [2.124, 3.819, 11.198], [4.342, 2.442, 11.195], [-1.507, 4.947, 11.233], [2.849, 0.081, 11.231]], "held_atoms": [0, 1, 2, 3, 4, 5, 6, 7, 8, 9, 10, 11, 12, 13, 14, 15, 16, 17, 18, 19, 20, 21, 22, 23], "kicked_atoms": [64], "direction_of_the_kick": [0, 0, 1], "moves_of_over_0.2_Å_by_the_end_of_the_trial_at_2.76_eV": {"H 64": [-0.02, -0.01, 2.27]}}, "run_times": ["r²SCAN relaxation in VASP (69 atoms): 2,457 s on 32 vCPUs (Intel Xeon).", "single point in VASP (r²SCAN), 9 runs (68 to 69 atoms): 345 to 855 s each on 32 vCPUs (AMD EPYC, Intel Xeon).", "single points of a free atom or molecule in VASP, in several spin states (r²SCAN), 2 runs (1 atoms): 19 to 30 s each on 16 vCPUs (AMD EPYC, Intel Xeon).", "a leg of a r²SCAN trajectory in VASP, 4 runs (69 atoms): 1,845 to 4,660 s each on 32 vCPUs (AMD EPYC, Intel Xeon).", "single points in VASP (r²SCAN, r²SCAN+rVV10, PBEsol, RPBE), 2 runs (68 to 69 atoms): 423 to 440 s each on 32 vCPUs (AMD EPYC, Intel Xeon).", "single points of a free atom or molecule in VASP, in several spin states (r²SCAN, r²SCAN+rVV10, PBEsol, RPBE) (1 atoms): 44 s on 16 vCPUs (Intel Xeon).", "r²SCAN single point in VASP, with Bader's charges by critic2 (69 atoms): 338 s on 32 vCPUs (AMD EPYC)."]}